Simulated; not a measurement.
{"formula": "Pd5Pt7", "space_group": "C2/m", "property": "Bader charges", "method": {"name": "r²SCAN, with Bader's analysis of the density", "program": "our DFT code", "known_error": "In our tests on over 100 crystals, our DFT code's and VASP's mean charges of an element differed by 0.01 e in the median, and by about 0.3 e at most, in perchlorates, where our DFT code's match a calculation with all the electrons."}, "notes": ["Sites are numbered by element in the order of the structure's list, and are given only where an element's atoms differ by 0.05 e or more.", "A Bader charge is not an oxidation state: in a salt it's usually smaller, and in an alloy it also counts how the atoms share the space.", "Our own script averages the atoms' charges, and gives any maximum of the density on a bond between two like atoms of a non-metal or metalloid to those atoms.", "Electrons between the atoms, as in an electride, count as an atom's unless the density has a maximum there.", "The values leave out spin–orbit coupling."], "caution": "The crystal's structure or ground state is in some doubt; see the notes after the results.", "structure": {"cell": {"a": 14.425, "b": 2.758, "c": 10.322, "beta": 117.45}, "sites": [["Pd", "2a", 0, 0, 0], ["Pd", "4i", 0.1673, 0, 0.4998], ["Pd", "4i", 0.3058, 0, 0.2487], ["Pt", "2d", 0, 0.5, 0.5], ["Pt", "4i", 0.0256, 0, 0.7465], ["Pt", "4i", 0.3344, 0, 0.0017], ["Pt", "4i", 0.3593, 0, 0.7507]], "relaxed_in": "r²SCAN", "starting_structure": "a calculated one from the Alexandria database"}, "values": {"mean_charges_e": {"Pd": 0.12, "Pt": -0.09}, "charges_of_unlike_sites_e": {"Pd1": 0.15, "Pd2": 0.1, "Pd3": 0.12}, "mean_basin_volumes_Å3": {"Pd": 14.1, "Pt": 16.0}}, "ground_state": {"method": "r²SCAN", "program": "our DFT code", "energy_above_hull_meV_per_atom": 34, "magnetic_order": "ferromagnetic", "kind_of_order_is_decided_in_this_method": false}, "notes_on_the_results": {"notes": ["The remaining notes are on the crystal's structure and ground state.", "Another structure of this formula, one from our own calculations in space group P2/m, lies 32 meV per atom below the crystal.", "The magnetic order is undecided, since the lowest states are too close to rank with confidence. DFT often gives a metal weak moments that the real one lacks, so this one's may not be real.", "The moments vanish in a run with spin–orbit coupling, so the magnetic order that is given may exist only without it."]}, "run_times": {"this_property": ["Our DFT code, r²SCAN single point with Bader charges (12 atoms, 480 k-points, spin-polarised): 83 s on 16 vCPUs (Intel Xeon)."]}}